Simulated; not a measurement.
{"material": "amorphous Ti₆₀Sc₂₆Si₁₄ oxide", "family": "amorphous high-κ oxides", "design": {"base": "Ti", "second": "Si", "second_percent": 14, "third": "Sc", "third_percent": 26, "fourth": null, "fourth_percent": 0, "nitrogen": 0}, "nominal_atomic_percent": {"O": 65.16, "Sc": 9.06, "Si": 4.88, "Ti": 20.91}, "method": "One cell of this glass, which learned potentials quenched from the melt and DFT then relaxed. One cell's values scatter about the glass's. Springs kept the hot anions from pairing. So fast a quench leaves more disorder than a real glass has, and the composition may really crystallise or unmix. VASP then calculated the cells in r²SCAN+rVV10 at one k-point, without spin. A cell counts as relaxed if no force is over 0.15 eV/Å. A learned potential proposes how the ions follow a strain or a field, and directions in which it slides are pinned. That can leave one cell's modulus a fifth too high. The moduli are Voigt's averages, an upper bound. Neighbours are counted within 1.32 times the cation's usual distance to its three nearest anions, and their means are over the cations. The mean bond length averages each kind of bond's median. The formation energy is from the elements' crystals and molecules, whose runs had their own cutoff and k-meshes, with no correction. The electrons' responses are plain r²SCAN's. The spectrum is of independent electrons on a finer mesh, with the empty bands raised by HSE06's shift. Tauc's line is fitted where α is 30,000 to 200,000 per cm, and no gap is given where it ends well below the cells' lowest transitions. The index is at 633 nm, from ε∞ in a finite field, with that spectrum's dispersion.", "check_against_measurements": {"summary": "Against measurements on dense films and bulk glasses of oxides and oxynitrides, this method's mean error, and its root-mean-square error in a change, were: density 1% low and 5% (45 cases); Young's modulus 18% low and 21% (29 cases); index 1% high and 3% (34 cases); dielectric constant κ 3% low and 37% (76 cases); Tauc gap 13% low and 23% (31 cases, and 1 with no value). Over amorphous materials of all sorts, they were 1% high and 2% for 50 bond lengths, and 1% high and 13% for 53 coordination numbers. No formation energy or thermal conductivity was compared.", "properties": {"density": {"bar": "met", "least_change_taken_as_resolved": "12%"}, "Young's modulus": {"bar": "missed, with an error in a change of 21% (23% among films), against a bar of 11% and 64% for predicting no change", "least_change_taken_as_resolved": "26%"}, "refractive index": {"bar": "missed, with an error in a change of 4.1% among films, against a bar of 3.5% and 19% for predicting no change", "least_change_taken_as_resolved": "7%"}, "dielectric constant κ": {"bar": "missed, with an error in a change of 37% (45% among films), against a bar of 15% and 90% for predicting no change", "least_change_taken_as_resolved": "57%"}, "Tauc gap": {"bar": "missed, with an error in a change of 23%, against a bar of 9% and 39% for predicting no change", "least_change_taken_as_resolved": "26%"}, "mean bond length": {"bar": "missed, with an error in a change of 2.7% among films, against a bar of 2% and 22% for predicting no change", "least_change_taken_as_resolved": "4%"}, "mean coordination number": {"bar": "missed, with an error in a change of 13% (15% among films), against a bar of 10% and 69% for predicting no change", "least_change_taken_as_resolved": "17%"}}}, "atoms_in_the_cell": {"O": 64, "Sc": 8, "Si": 5, "Ti": 21}, "density_g_per_cm3": 3.624, "youngs_modulus_gpa": 120.933, "mean_coordination": 5.5, "mean_bond_length_angstrom": 1.956, "formation_energy_ev_per_atom": -3.366, "static_dielectric_constant": 18.793, "refractive_index": 2.166, "tauc_gap_ev": 4.338, "bulk_modulus_gpa": 92.274, "shear_modulus_gpa": 47.182, "electronic_dielectric_constant": 4.467, "hse06_gap_between_levels_at_gamma_ev": 4.044, "failures": [], "structure_from_the_learned_potential": {"cubic_cell_side_angstrom": 10.497, "positions_angstrom": {"O": [[9.534, 6.132, 9.562], [7.136, 7.676, 9.404], [7.724, 4.633, 8.523], [3.182, 5.899, 6.668], [6.8, 3.254, 4.103], [2.481, 3.41, 6.851], [4.402, 3.95, 3.123], [4.073, 2.37, 9.877], [5.057, 2.834, 6.072], [7.406, 5.783, 3.16], [0.985, 9.47, 8.376], [5.185, 6.805, 3.771], [8.879, 3.463, 2.292], [7.772, 1.048, 2.243], [10.137, 9.99, 5.939], [8.361, 8.108, 4.139], [10.116, 2.232, 5.792], [4.273, 0.422, 6.72], [4.019, 4.915, 0.557], [9.424, 9.182, 9.829], [3.888, 9.631, 4.126], [9.766, 1.193, 8.23], [5.162, 7.189, 7.891], [2.683, 1.911, 4.39], [0.042, 0.678, 0.915], [0.897, 7.498, 4.937], [0.561, 4.745, 6.486], [1.644, 10.25, 3.099], [5.033, 1.335, 3.635], [7.561, 0.365, 5.073], [2.182, 4.763, 4.472], [0.611, 2.591, 3.154], [8.071, 7.011, 1.046], [5.874, 2.661, 1.52], [1.807, 1.206, 9.533], [0.193, 7.169, 7.572], [6.524, 4.958, 0.376], [7.919, 7.032, 6.887], [1.785, 1.107, 6.765], [2.902, 7.587, 2.447], [3.663, 9.277, 9.138], [5.793, 5.321, 6.134], [8.284, 4.72, 5.6], [2.542, 8.832, 6.538], [6.757, 10.222, 0.12], [1.829, 4.897, 1.938], [2.072, 6.521, 10.232], [9.993, 3.646, 8.381], [4.766, 4.629, 8.41], [5.113, 7.513, 1.227], [1.366, 9.113, 0.393], [9.781, 0.4, 3.391], [7.697, 2.307, 7.028], [8.671, 2.087, 0.051], [0.214, 7.67, 2.171], [8.836, 9.15, 1.889], [3.955, 9.915, 1.533], [9.925, 5.698, 3.444], [6.268, 9.412, 3.202], [2.718, 2.075, 1.613], [6.536, 2.48, 9.452], [7.662, 9.894, 7.581], [1.852, 3.737, 10.166], [6.058, 8.495, 5.833]], "Sc": [[3.353, 8.29, 0.332], [5.525, 10.274, 5.135], [9.425, 5.531, 7.44], [6.88, 6.794, 4.999], [0.755, 0.923, 4.688], [5.408, 5.644, 1.998], [0.417, 7.626, 9.517], [1.46, 6.518, 3.331]], "Si": [[2.116, 4.84, 6.095], [2.589, 2.289, 10.461], [5.527, 2.786, 3.115], [2.406, 5.085, 0.406], [4.7, 5.798, 7.28]], "Ti": [[2.832, 10.049, 7.803], [5.243, 3.793, 9.914], [8.349, 2.827, 8.759], [3.424, 0.414, 2.852], [0.583, 2.69, 7.19], [7.742, 6.003, 9.927], [8.671, 0.484, 6.622], [6.752, 8.189, 7.53], [3.46, 1.954, 6.088], [7.893, 8.825, 0.223], [8.573, 4.504, 3.721], [4.58, 8.26, 2.909], [0.209, 0.176, 9.523], [6.707, 3.591, 5.989], [9.525, 1.783, 2.074], [6.98, 1.481, 0.55], [2.211, 3.385, 3.073], [0.753, 8.45, 6.383], [7.94, 9.961, 3.447], [8.966, 7.188, 2.681], [0.428, 9.554, 1.917]]}}, "structure_relaxed_by_dft": {"cubic_cell_side_angstrom": 10.504, "positions_angstrom": {"O": [[9.553, 6.142, 9.57], [7.164, 7.679, 9.396], [7.737, 4.64, 8.521], [3.19, 5.904, 6.685], [6.791, 3.26, 4.109], [2.49, 3.415, 6.855], [4.376, 3.934, 3.13], [4.081, 2.369, 9.903], [5.079, 2.797, 6.074], [7.421, 5.787, 3.165], [0.988, 9.486, 8.374], [5.202, 6.811, 3.764], [8.857, 3.454, 2.298], [7.79, 1.039, 2.239], [10.136, 10.015, 5.951], [8.364, 8.108, 4.13], [10.148, 2.241, 5.81], [4.261, 0.39, 6.699], [4.041, 4.925, 0.566], [9.436, 9.181, 9.838], [3.895, 9.63, 4.122], [9.748, 1.188, 8.249], [5.177, 7.188, 7.899], [2.684, 1.906, 4.41], [0.002, 0.649, 0.914], [0.847, 7.508, 4.923], [0.567, 4.757, 6.506], [1.647, 10.259, 3.095], [5.031, 1.328, 3.626], [7.57, 0.366, 5.074], [2.176, 4.776, 4.485], [0.613, 2.587, 3.162], [8.051, 7.021, 1.048], [5.89, 2.68, 1.527], [1.77, 1.246, 9.573], [0.18, 7.178, 7.576], [6.536, 4.962, 0.37], [7.923, 7.034, 6.882], [1.802, 1.107, 6.816], [2.901, 7.603, 2.454], [3.638, 9.268, 9.129], [5.793, 5.312, 6.133], [8.29, 4.73, 5.605], [2.512, 8.816, 6.502], [6.78, 10.246, 0.11], [1.849, 4.899, 1.954], [2.084, 6.537, 10.259], [9.999, 3.65, 8.391], [4.778, 4.621, 8.417], [5.111, 7.519, 1.224], [1.361, 9.127, 0.382], [9.791, 0.391, 3.398], [7.712, 2.31, 7.03], [8.682, 2.122, 0.063], [0.221, 7.662, 2.153], [8.849, 9.152, 1.887], [3.966, 9.927, 1.523], [9.935, 5.696, 3.429], [6.273, 9.419, 3.2], [2.716, 2.08, 1.626], [6.555, 2.491, 9.463], [7.66, 9.898, 7.587], [1.868, 3.761, 10.177], [6.064, 8.499, 5.825]], "Sc": [[3.357, 8.309, 0.331], [5.534, 10.287, 5.127], [9.422, 5.541, 7.429], [6.894, 6.789, 5.003], [0.754, 0.928, 4.676], [5.439, 5.663, 2.002], [0.428, 7.633, 9.524], [1.464, 6.526, 3.327]], "Si": [[2.12, 4.85, 6.109], [2.593, 2.308, 10.486], [5.522, 2.787, 3.123], [2.425, 5.101, 0.424], [4.71, 5.793, 7.29]], "Ti": [[2.83, 10.022, 7.767], [5.255, 3.797, 9.934], [8.363, 2.824, 8.779], [3.42, 0.409, 2.845], [0.591, 2.7, 7.214], [7.761, 6.004, 9.923], [8.663, 0.488, 6.635], [6.751, 8.194, 7.526], [3.457, 1.948, 6.106], [7.898, 8.832, 0.213], [8.59, 4.509, 3.726], [4.582, 8.266, 2.914], [0.216, 0.179, 9.529], [6.711, 3.586, 5.997], [9.532, 1.791, 2.075], [6.989, 1.495, 0.551], [2.226, 3.391, 3.099], [0.715, 8.454, 6.376], [7.948, 9.97, 3.448], [8.965, 7.192, 2.668], [0.419, 9.548, 1.918]]}}, "run_times": ["melt and quench on the learned potential PET-MAD-S 1.6 (with VASP's single points, to correct its pressure), 6 runs (98 to 103 atoms): 6,003 to 6,558 s each on 4 vCPUs (AMD EPYC).", "r²SCAN+rVV10 relaxation in VASP, 6 runs (98 to 103 atoms): 325 to 3,846 s each on 16 vCPUs (AMD EPYC, Intel Xeon).", "r²SCAN response to a field in VASP, 4 runs (98 to 103 atoms): 1,005 to 1,539 s each on 16 vCPUs (AMD EPYC, Intel Xeon).", "r²SCAN+rVV10 force constants in VASP, 4 runs (98 to 103 atoms): 677 to 1,040 s each on 16 vCPUs (AMD EPYC, Intel Xeon).", "r²SCAN+rVV10 elastic constants in VASP, 6 runs (98 to 103 atoms): 1,227 to 2,166 s each on 16 vCPUs (AMD EPYC, Intel Xeon).", "HSE06 levels in VASP, 4 runs (98 to 103 atoms): 238 to 382 s each on 16 vCPUs (AMD EPYC, Intel Xeon).", "r²SCAN optical spectrum in VASP, 4 runs (98 to 103 atoms): 496 to 656 s each on 16 vCPUs (AMD EPYC, Intel Xeon)."]}